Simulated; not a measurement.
{"formula": "SrRuIrSn2", "space_group": "P4/nmm", "property": "Bader charges", "method": {"name": "r²SCAN, with Bader's analysis of the density", "program": "our DFT code", "known_error": "In our tests on over 100 crystals, our DFT code's and VASP's mean charges of an element differed by 0.01 e in the median, and by about 0.3 e at most, in perchlorates, where our DFT code's match a calculation with all the electrons."}, "notes": ["Sites are numbered by element in the order of the structure's list, and are given only where an element's atoms differ by 0.05 e or more.", "A Bader charge is not an oxidation state: in a salt it's usually smaller, and in an alloy it also counts how the atoms share the space.", "Our own script averages the atoms' charges, and gives any maximum of the density on a bond between two like atoms of a non-metal or metalloid to those atoms.", "Electrons between the atoms, as in an electride, count as an atom's unless the density has a maximum there.", "The values leave out spin–orbit coupling."], "values": {"mean_charges_e": {"Sr": 1.43, "Ru": -0.74, "Ir": -1.43, "Sn": 0.38}, "charges_of_unlike_sites_e": {"Sn1": 0.57, "Sn2": 0.18}, "mean_basin_volumes_Å3": {"Sr": 18.8, "Ru": 22.6, "Ir": 28.3, "Sn": 21.2}}, "structure": {"origin_choice": 2, "cell": {"a": 4.612, "c": 10.537}, "sites": [["Sr", "2c", 0.25, 0.25, 0.2354], ["Ru", "2a", 0.75, 0.25, 0], ["Ir", "2c", 0.25, 0.25, 0.6265], ["Sn", "2b", 0.75, 0.25, 0.5], ["Sn", "2c", 0.25, 0.25, 0.8802]], "relaxed_in": "r²SCAN", "starting_structure": "a calculated one from the Open Quantum Materials Database"}, "ground_state": {"method": "r²SCAN", "program": "our DFT code", "energy_above_hull_meV_per_atom": 92, "magnetic_order": "none"}, "run_times": {"this_property": ["Our DFT code, r²SCAN single point with Bader charges (10 atoms, 384 k-points): 60 s on 4 vCPUs (Intel Xeon)."]}}